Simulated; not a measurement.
{"formula": "Ag4Sb3Se8", "space_group": "R-3m", "property": "electric field gradients and quadrupole couplings", "method": {"name": "r²SCAN+rVV10", "program": "dft", "known_error": "In our tests on 74 crystals, 83 quadrupole couplings of various elements lay typically 10% from the measured ones, and within 25% four times in five, though small ones can be far off."}, "notes": ["The gradients are for atoms at rest. Vzz is the tensor's principal value of largest size. A coupling is the size of eQVzz/h, for the isotope's tabulated quadrupole moment Q (Stone, IAEA, INDC(NDS)-0833, 2021). A site's number counts its element's sites in the structure's order.", "Spin–orbit coupling is left out, which can move the gradients at and beside Sb. In our tests it moved some heavy elements' by next to nothing, and Bi's in Bi₂Se₃ by over half."], "structure": {"cell": {"a": 7.935, "c": 20.688}, "sites": [["Ag", "3a", 0, 0, 0], ["Ag", "3b", 0, 0, 0.5], ["Ag", "6c", 0, 0, 0.3671], ["Sb", "9d", 0.5, 0, 0.5], ["Se", "6c", 0, 0, 0.245], ["Se", "18h", 0.1581, 0.8419, 0.0842]], "relaxed_in": "r²SCAN+rVV10", "starting_structure": "a calculated one from the Alexandria database"}, "values": {"sites": {"Ag1": {"Vzz_1e21_V_per_m2": null}, "Ag2": {"Vzz_1e21_V_per_m2": -3.35, "asymmetry": 0.0}, "Ag3": {"Vzz_1e21_V_per_m2": -2.86, "asymmetry": 0.0}, "Sb": {"Vzz_1e21_V_per_m2": 3.47, "asymmetry": 0.07, "Vzz_axis": "at 17° to its shortest bond (to Se)", "isotope": "121Sb", "quadrupole_coupling_size_MHz": 45.6, "highest_NQR_line_MHz": 13.7}, "Se1": {"Vzz_1e21_V_per_m2": 5.18, "asymmetry": 0.0}, "Se2": {"Vzz_1e21_V_per_m2": 7.03, "asymmetry": 0.13}}}, "ground_state": {"method": "r²SCAN+rVV10", "program": "dft", "energy_above_hull_meV_per_atom": 74, "magnetic_order": "none"}, "notes_on_the_results": {"notes": ["In 10²¹ V/m², Vzz comes out as −0.27 (asymmetry 0.00) at Ag1. That isn't given as a value, since it changes much with the k-points.", "Among the atoms of Sb, Vzz lies along 3 different directions.", "By Löwdin's projections, Sb's p orbital along the axis of Vzz holds 0.80 electrons, and the two across it 0.83 each on average. These counts move charge from anions to cations, so they compare only between sites with like neighbours, and to about 0.03 electron. In our tests an imbalance of under 0.2 electron followed the gradient poorly.", "At Ag2, Ag3, Se1 and Se2, a coarser mesh of k-points may change the gradient by up to a quarter, or by 0.04 × 10²¹ V/m² where it is small."]}, "run_times": {"this_property": ["r²SCAN+rVV10 single point with electric field gradients, 2 runs (15 atoms): 20 s (320 k-points) and 28 s (8×8×8 k-mesh) on 16 vCPUs (Intel Xeon).", "r²SCAN+rVV10 single point (15 atoms, 320 k-points): 13 s on 16 vCPUs (AMD EPYC).", "Together these used 16 vCPU-minutes."]}}